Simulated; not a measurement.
{"formula": "Cu2SeBr3", "space_group": "C2/m", "property": "Bader charges", "method": {"name": "r²SCAN+rVV10, with Bader's analysis of the density", "program": "our DFT code", "known_error": "In our tests on over 100 crystals, our DFT code's and VASP's mean charges of an element differed by 0.01 e in the median, and by about 0.3 e at most, in perchlorates, where our DFT code's match a calculation with all the electrons."}, "notes": ["Sites are numbered by element in the order of the structure's list, and are given only where an element's atoms differ by 0.05 e or more.", "A Bader charge is not an oxidation state: in a salt it's usually smaller, and in an alloy it also counts how the atoms share the space.", "Our own script averages the atoms' charges, and gives any maximum of the density on a bond between two like atoms of a non-metal or metalloid to those atoms.", "Electrons between the atoms, as in an electride, count as an atom's unless the density has a maximum there.", "The remaining notes are on the crystal's structure and ground state.", "r²SCAN binds monovalent Cu in halides too weakly against divalent Cu and the metal, by 0.3 to 0.5 eV for each Cu atom in our tests against measurement. So it makes the real CuCl, CuBr and CuI unstable, and halides with less Cu too stable.", "Without a U, r²SCAN+rVV10 can turn an insulating oxide or halide with moments into a metal.", "r²SCAN+rVV10 can give a metal moments that are too large, or that the real one lacks, and can choose the wrong order."], "caution": "The crystal's structure or ground state is in some doubt; see the notes after the results.", "structure": {"cell": {"a": 13.755, "b": 3.774, "c": 12.564, "beta": 102.98}, "sites": [["Cu", "4i", 0.1425, 0, 0.1148], ["Cu", "4i", 0.2236, 0, 0.4015], ["Se", "4i", 0.4154, 0, 0.9965], ["Br", "4i", 0.0726, 0, 0.2702], ["Br", "4i", 0.1629, 0, 0.5744], ["Br", "4i", 0.3184, 0, 0.1629]], "relaxed_in": "r²SCAN+rVV10", "starting_structure": "a calculated one from the Alexandria database"}, "values": {"mean_charges_e": {"Cu": 0.63, "Se": -0.02, "Br": -0.41}, "charges_of_unlike_sites_e": {"Cu1": 0.57, "Cu2": 0.68, "Br1": -0.45, "Br2": -0.43, "Br3": -0.35}, "mean_basin_volumes_Å3": {"Cu": 14.0, "Se": 24.3, "Br": 34.2}}, "ground_state": {"method": "r²SCAN+rVV10", "program": "our DFT code", "energy_above_hull_meV_per_atom": 90, "magnetic_order": "ferromagnetic", "kind_of_order_is_decided_in_this_method": false}, "notes_on_the_results": {"notes": ["The basins leave out 3% of the cell, where the density is under 0.001 electrons per bohr³.", "The remaining notes are on the crystal's structure and ground state.", "The crystal's relaxation moved far from the starting structure.", "The magnetic order is undecided, since the lowest states are too close to rank with confidence."]}, "run_times": {"this_property": ["Our DFT code, r²SCAN+rVV10 single point with Bader charges (12 atoms, 392 k-points, spin-polarised): 93 s on 16 vCPUs (Intel Xeon)."]}}